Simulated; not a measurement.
{"formula": "WCrB", "space_group": "Pmma", "property": "relaxed structure and formation energy", "method": {"name": "r²SCAN", "program": "our DFT code", "known_error": "On magnetic metals in our tests, it missed measured formation enthalpies by 0.08 eV per atom and volumes by 2% on average. Its competing phases and elements may have used any of our builds. Put on one zero, their energies agreed within 0.13 meV per atom in nine of ten, but about one magnetic run in fifty ended in another state."}, "notes": ["A learned potential took the relaxation's first steps, and DFT finished it. No distortion of lower symmetry was looked for, except any that an order of spins or orbitals brings, so the crystal may be unstable against one.", "The values with spin–orbit coupling rest on a further run, with no atom moved and the spins started along c. All the others leave it out. In our tests on six compounds, our DFT code and VASP differed by 0.01 eV per atom on average in the coupling's effect on the formation energy.", "The hull is built from a list of measured and predicted phases of these elements, in the same method. Most of those were relaxed by a learned potential and then loosely by DFT, which in a few left the potential's cell as it was.", "In our tests the cohesive energies of 22 transition metals missed by 0.4 eV per atom on average, and a compound carries its elements' errors in proportion.", "The states at the Fermi level are averaged over about 0.1 eV.", "A label such as W1 counts that element's sites, in the structure's order.", "The formation energy is relative to bcc W, antiferromagnetic bcc Cr and α-rhombohedral B.", "r²SCAN puts the magnetic metals Cr, Fe and Co too low in energy beside many of their compounds, so one that has been made can seem unstable, most of all where that element is among its competing phases. In our tests, the formation energies of CoSb, Co₂P, Zr₂Co, HfCo₂, FeGe, FeSi and Cr₃Si lay about 0.1 to 0.2 eV per atom above measured ones, but those of Pt's alloys with Cr or Fe (CrPt₃, FePt, FePt₃ and Fe₃Pt) lay about as far below.", "r²SCAN can give a metal moments that are too large, or that the real one lacks, and can choose the wrong order."], "caution": "Some of these results are doubtful; see the notes after them.", "structure": {"cell": {"a": 10.388, "b": 3.05, "c": 6.081}, "sites": [["W", "2e", 0.25, 0, 0.1516], ["W", "4i", 0.048, 0, 0.7689], ["Cr", "2f", 0.25, 0.5, 0.8023], ["Cr", "4j", 0.1222, 0.5, 0.4298], ["B", "2e", 0.25, 0, 0.5554], ["B", "4j", 0.0888, 0.5, 0.0548]], "relaxed_in": "r²SCAN", "before_relaxation": {"source": "a calculated one from the Alexandria database", "space_group": "Pmma", "cell": {"a": 10.438, "b": 3.065, "c": 6.121}, "sites": [["W", "2e", 0.25, 0, 0.1514], ["W", "4i", 0.0472, 0, 0.7701], ["Cr", "2f", 0.25, 0.5, 0.8007], ["Cr", "4j", 0.1219, 0.5, 0.4309], ["B", "2e", 0.25, 0, 0.5535], ["B", "4j", 0.0894, 0.5, 0.0557]]}}, "values": {"formation_energy_eV_per_atom": -0.28, "energy_above_hull_meV_per_atom": 29, "cohesive_energy_eV_per_atom": 6.16, "band_gap_eV": 0.0, "states_at_fermi_level_per_eV_per_atom": 0.39, "unenhanced_sommerfeld_coefficient_mJ_per_K2_per_mol_of_atoms": 0.93, "density_g_per_cm3": 12.75, "volume_Å3_per_atom": 10.7, "magnetic_order": "ferromagnetic", "kind_of_order_is_decided_in_this_method": false, "net_moment_μB_per_formula_unit": 0.43, "formation_energy_with_spin_orbit_eV_per_atom": -0.266, "band_gap_with_spin_orbit_eV": 0.0, "states_at_fermi_level_with_spin_orbit_per_eV_per_atom": 0.4, "dimensions_of_bonding": 3, "is_polar": false, "nearest_neighbours_Å": {"B–B": 1.96, "Cr–B": 2.14, "W–B": 2.34}, "neighbours": {"W1": "5 B (4 at 2.34 and 1 at 2.46 Å), 6 Cr (2 at 2.61 and 4 at 2.64 Å) and 6 W (2 at 3.05 and 4 at 3.13 Å)", "W2": "5 B (2 at 2.34, 2 at 2.35 and 1 at 2.47 Å), 6 Cr (2 at 2.60, 2 at 2.63 and 2 at 2.68 Å) and 5 W (1 at 2.98, 2 at 3.05 and 2 at 3.13 Å)", "Cr1": "4 B (2 at 2.14 and 2 at 2.27 Å), 6 W (4 at 2.60 and 2 at 2.61 Å) and 4 Cr (2 at 2.63 and 2 at 3.05 Å) [CrB₄ tetrahedron, angles 91 to 118°]", "Cr2": "3 B (2 at 2.16 and 1 at 2.31 Å), 5 Cr (3 at 2.63 to 2.68 and 2 at 3.05 Å) and 6 W (2 at 2.63, 2 at 2.64 and 2 at 2.68 Å)", "B1": "6 Cr (2 at 2.14 and 4 at 2.16 Å) and 3 W (1 at 2.46 and 2 at 2.47 Å) [BCr₆W₃ tricapped trigonal prism]", "B2": "1 B at 1.96 Å, 2 Cr at 2.27 and 2.31 Å and 6 W (4 at 2.34 and 2 at 2.35 Å)"}, "lowest_mixture_of_other_formulas": [{"formula": "W2CrB2", "space_group": "P4/mbm", "share_of_atoms": 0.833, "formation_energy_eV_per_atom": -0.371, "structure_is_by_analogy": true}, {"formula": "Cr", "share_of_atoms": 0.167}], "energy_above_that_mixture_meV_per_atom": 29}, "notes_on_the_results": {"notes": ["Another structure of this formula, one from Alexandria in space group Pnma, lies 13 meV per atom below the crystal. That structure has a formation energy of −0.293 eV per atom and 10.7 Å³ per atom, and is listed with 12 atoms in its primitive cell. On its own mesh of k-points, that structure's gap is zero in r²SCAN.", "The magnetic order is undecided, since the lowest states are too close to rank with confidence."]}, "run_times": {"relaxation_and_ground_state": ["The learned potential PET-OMat, first guess at the structure, which DFT may not use (18 atoms): 10 s on 4 vCPUs (AMD EPYC).", "Our DFT code, r²SCAN single point, 2 runs (18 atoms): 22 s (180 k-points, light settings) and 25 s (60 k-points, spin-polarised) on 4 vCPUs (Intel Xeon).", "Our DFT code, r²SCAN single point, 20 runs (spin-polarised): from 6 s (18 atoms, 180 k-points, light settings) to 62 s (36 atoms, 108 k-points, light settings) on 16 vCPUs, summing to 9.3 min.", "Our DFT code, r²SCAN relaxation, 2 runs (spin-polarised): 19 s (18 atoms, 210 k-points, 6 steps) and 72 s (36 atoms, 216 k-points, 5 steps) on 16 vCPUs (AMD EPYC).", "Our DFT code, r²SCAN single point, 10 runs (spin-polarised, light settings): from 92 s (36 atoms, 96 k-points) to 3.6 min (18 atoms, 180 k-points) on 16 vCPUs, summing to 24 min.", "Our DFT code, r²SCAN single point with band energies (18 atoms, 432 k-points, bands at 234 k-points, spin-polarised): 71 s on 16 vCPUs (Intel Xeon).", "Our DFT code, r²SCAN single point with density of states (18 atoms, 150 k-points, 1,200-point k-mesh for the density of states, spin-polarised): 42 s on 16 vCPUs (Intel Xeon).", "Our DFT code, r²SCAN+SOC single point with density of states (18 atoms, 150 k-points, 1,200-point k-mesh for the density of states): 2.9 min on 16 vCPUs (Intel Xeon).", "Together these used 11 vCPU-hours."]}}